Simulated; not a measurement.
{"formula": "BaMg3Sn2", "space_group": "C2/m", "property": "Seebeck coefficient against doping and temperature", "of": {"carriers": "electrons"}, "method": {"name": "Boltzmann equation at a constant relaxation time, on r²SCAN's bands with spin–orbit coupling", "program": "The DFT code and BoltzTraP2 26.3.1", "known_error": "In our tests on six undoped semimetals at 300 K, it had the wrong sign in four, and missed the measured coefficients by 9 to 177 μV/K. In later tests with the DFT code on ScAs and WSi₂, whose bands overlap by over 1 eV, it had the right signs, and missed their small coefficients by up to 7 μV/K. Our only test on a doped crystal whose bands overlap by over 0.1 eV in r²SCAN was Cu₃SbSe₄, which is really a semiconductor, and there it missed measured coefficients by up to 340 μV/K. Our checks add no k-points between the lines that a note describes, so a value can occasionally be off by several times what they show, above all where many bands cross near an edge, as in a supercell."}, "notes": ["Each mass is that of one parabolic band with as many electrons and the same conductivity or Seebeck coefficient. Those are of the electrons alone, and count the undoped crystal's own among them.", "The values without an axis are for grains of all orientations side by side. In so low a symmetry the axes are the conductivity's principal ones, which are found anew at each doping and temperature.", "While one sign of carrier conducts, the coefficient depends on how the relaxation time changes with energy, and not on its length. The second set of values has scattering in proportion to the density of states, which in doped crystals missed measurements by more, nearly always falling short, and sometimes had the wrong sign. Among undoped semimetals it had the measured sign in CoSi, NbP, NbAs, TaAs and ScAs, but on r²SCAN's bands not in Fe₂VAl.", "The highest power factor is sought among the dopings of 10¹⁷ to 10²¹ per cm³ that give the coefficient the carriers' own sign, and leave the Fermi level within 0.5 eV of the overlap.", "Doping only moves the Fermi level in the static crystal's bands, which is crude at 10²¹ per cm³. Phonon drag and polarons are left out, and whether the crystal can be so doped or so heated isn't calculated."], "caution": "Some of these results are doubtful; see the notes after them.", "structure": {"cell": {"a": 18.301, "b": 4.721, "c": 8.862, "beta": 115.18}, "sites": [["Ba", "4i", 0.1451, 0, 0.0613], ["Mg", "4i", 0.0449, 0, 0.382], ["Mg", "4i", 0.3179, 0, 0.5521], ["Mg", "4i", 0.4099, 0, 0.3398], ["Sn", "4i", 0.198, 0, 0.6875], ["Sn", "4i", 0.4846, 0, 0.8217]], "relaxed_in": "r²SCAN", "starting_structure": "a calculated one from the Alexandria database"}, "values": {"net_doping_per_cm3": [1e+18, 1e+19, 1e+20, 1e+21], "seebeck_coefficient_microvolt_per_K": {"300 K": [13, 13, 12, 0], "600 K": [19, 19, 18, -2], "900 K": [20, 20, 18, -4]}, "seebeck_coefficient_with_scattering_by_density_of_states_microvolt_per_K": {"300 K": [17, 17, 19, -9], "600 K": [25, 25, 24, -1], "900 K": [28, 28, 26, 6]}, "seebeck_coefficient_by_axis_microvolt_per_K": {"best conducting": {"300 K": [12, 12, 10, -5], "600 K": [20, 20, 18, -1], "900 K": [25, 25, 23, 7]}, "second": {"300 K": [17, 17, null, -19], "600 K": [9, 8, 5, -36], "900 K": [0, 0, -4, -47]}, "third": {"300 K": [10, 10, null, 52], "600 K": [28, 29, 32, 56], "900 K": [32, 32, 35, 41]}}, "conductivity_over_relaxation_time_1e18_per_ohm_m_s": {"300 K": [76, 76, 75, 67], "600 K": [79, 79, 77, 72], "900 K": [82, 82, 81, 77]}, "conductivity_over_relaxation_time_by_axis_1e18_per_ohm_m_s": {"best conducting": {"300 K": [120, 120, 120, 120], "600 K": [130, 130, 130, 120], "900 K": [140, 140, 130, 130]}, "second": {"300 K": [54, 54, 52, 55], "600 K": [57, 57, 57, 62], "900 K": [63, 63, 63, 71]}, "third": {"300 K": [53, 53, 52, 30], "600 K": [50, 50, 49, 33], "900 K": [47, 47, 46, 36]}}, "undoped_seebeck_coefficient_microvolt_per_K": {"300 K": 13, "600 K": 19, "900 K": 20}, "undoped_seebeck_coefficient_with_scattering_by_density_of_states_microvolt_per_K": {"300 K": 17, "600 K": 25, "900 K": 28}, "undoped_seebeck_coefficient_by_axis_microvolt_per_K": {"best conducting": {"300 K": 12, "600 K": 20, "900 K": 25}, "second": {"300 K": 17, "600 K": 9, "900 K": 0}, "third": {"300 K": 10, "600 K": 28, "900 K": 32}}, "undoped_conductivity_over_relaxation_time_1e18_per_ohm_m_s": {"300 K": 76, "600 K": 79, "900 K": 82}, "undoped_conductivity_over_relaxation_time_by_axis_1e18_per_ohm_m_s": {"best conducting": {"300 K": 120, "600 K": 130, "900 K": 140}, "second": {"300 K": 54, "600 K": 57, "900 K": 63}, "third": {"300 K": 53, "600 K": 50, "900 K": 47}}, "undoped_carriers_of_each_sign_per_cm3": {"300 K": 3.9e+20, "600 K": 4.7e+20, "900 K": 5.7e+20}, "fermi_level_above_the_conduction_band_bottom_eV": {"300 K": [0.23, 0.23, 0.24, 0.35], "600 K": [0.23, 0.23, 0.24, 0.35], "900 K": [0.23, 0.23, 0.24, 0.35]}, "conductivity_mass_in_electron_masses": {"300 K": [0.3, 0.3, 0.31, 0.5], "600 K": [0.36, 0.36, 0.37, 0.54], "900 K": [0.43, 0.44, 0.45, 0.58]}, "seebeck_mass_in_electron_masses": {"300 K": [0.72, 0.72, 0.73, 0.75], "600 K": [0.77, 0.77, 0.78, 0.81], "900 K": [0.82, 0.82, 0.83, 0.88]}, "highest_power_factor_over_relaxation_time_1e10_W_per_m_K2_s": {"300 K": null, "600 K": null, "900 K": null}, "doping_at_that_power_factor_per_cm3": {"300 K": null, "600 K": null, "900 K": null}, "seebeck_coefficient_at_that_power_factor_microvolt_per_K": {"300 K": null, "600 K": null, "900 K": null}, "overlap_of_these_bands_eV": 0.39}, "ground_state": {"method": "r²SCAN", "program": "dft", "energy_above_hull_meV_per_atom": 16, "magnetic_order": "none"}, "notes_on_the_results": {"notes": ["The undoped crystal's own electrons and holes change the coefficient by 10 μV/K or more up to 10²¹ per cm³ at 300 K, up to 10²¹ at 600 K and up to 10²¹ at 900 K, and the second set's often at heavier doping and lower temperature too. Those values, of which some even have their sign reversed, hang on the overlap, and on giving electrons and holes the same relaxation time. r²SCAN can close a real gap. HSE06 gives these bands no gap.", "The bands have an overlap of 0.39 eV, against an overlap of 0.38 eV without spin–orbit coupling. A narrow gap or an overlap can change much with the method, and these results with it.", "Within 0.3 eV of their bottom, the conduction bands have minima at a point near k = (0.57, 0.5, −0.17) (4 valleys) and at a point near k = (0.9, 0, 0.08) (2 valleys, 0.28 eV higher). Here k is in the reciprocal axes of the conventional cell. Valleys with a barrier of under 15 meV between them count as one. Where two bands cross, the interpolation can make the crossing look like a valley.", "The sums count the calculated bands' states within 1.2 eV of the band edges, with BoltzTraP2's limit on the Fermi function's argument (fd._FD_XMAX) set to 60. For the second set, our script finds the mean squared velocity at each energy in bins of 0.005 meV, on up to eight randomly shifted k-meshes.", "BoltzTraP2 interpolated the bands from 2,195 k-points that symmetry leaves distinct, and misses further points near the edges by about 4 meV. The crystal's lattice planes lie up to 8.3 Å apart, so each k-point near a band edge was put on a line of 12 across the zone, at right angles to those planes. As a check, the sums were repeated with lines of half as many, and with a Fourier series that is smoother from one line to the next, and on a coarser mesh of the interpolated bands, each time with other random shifts. That changes the given tables of Seebeck coefficients and conductivities by 2% or less, with a coefficient's size taken as at least 86 μV/K and at most 500. Any that it changes by over 5%, or doesn't give, is null, as is an axis's coefficient wherever its conductivity is. So is any mass or power factor that rests on one, or itself changes by over 10%, or whose best doping isn't settled.", "If the real crystal has a gap, even HSE06 may leave it too narrow or closed, since the structure was relaxed without one, which can move the bonds that set it.", "The undoped values hang on the overlap, and the coefficient above all on the assumption that electrons and holes have the same relaxation time."]}, "run_times": {"this_property": ["r²SCAN+SOC single point with band energies, 6 runs (12 atoms, 160 k-points): from 45 s (bands at 40 k-points) to 2.0 min (bands at 263 k-points) on 16 vCPUs (AMD EPYC), summing to 8.3 min.", "r²SCAN+SOC single point with band energies, 6 runs (12 atoms, 160 k-points): from 85 s (bands at 231 k-points) to 5.2 min (bands at 230 k-points) on 16 vCPUs (Intel Xeon), summing to 16 min.", "BoltzTraP2, band interpolation and Boltzmann transport, 3 runs (12 atoms, 11 bands): from 51 s to 2.0 min (both of those: 2,195 irreducible k-points) on 4 vCPUs (AMD EPYC), summing to 4.2 min.", "BoltzTraP2, band interpolation and Boltzmann transport (12 atoms, 11 bands, 2,195 irreducible k-points): 1.9 min on 16 vCPUs (AMD EPYC).", "BoltzTraP2, band interpolation and search for valleys (12 atoms, 11 bands, 820 irreducible k-points): 19 s on 4 vCPUs (AMD EPYC).", "Together these used 7.4 vCPU-hours."]}}